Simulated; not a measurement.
{"formula": "C20H17O2P", "space_group": "Cc", "property": "band gap", "method": {"name": "HSE06, without phonons or spin–orbit coupling, but for the values that name the coupling", "program": "dft", "known_error": "In our tests on crystals of molecules or rare-gas atoms, HSE06's gap was 2 to 4.6 eV narrower than our G₀W₀'s and 3.8 narrower than one measured band gap, though 0.3 above one edge of absorption."}, "notes": ["Coordinates of k are in the reciprocal axes of the conventional cell."], "structure": {"cell": {"a": 11.899, "b": 17.429, "c": 8.419, "beta": 116.19}, "sites": [["C", "4a", 0, 0.0054, 0], ["C", "4a", 0.0049, 0.435, 0.3611], ["C", "4a", 0.0498, 0.0778, 0.0023], ["C", "4a", 0.0608, 0.0595, 0.4817], ["C", "4a", 0.0667, 0.3701, 0.3442], ["C", "4a", 0.0682, 0.49, 0.4894], ["C", "4a", 0.161, 0.0853, 0.9862], ["C", "4a", 0.1724, 0.0524, 0.4658], ["C", "4a", 0.1826, 0.1985, 0.441], ["C", "4a", 0.1949, 0.4805, 0.6015], ["C", "4a", 0.1946, 0.3608, 0.4558], ["C", "4a", 0.2101, 0.3177, 0.0914], ["C", "4a", 0.2222, 0.0206, 0.9686], ["C", "4a", 0.2283, 0.3196, 0.9392], ["C", "4a", 0.2397, 0.1204, 0.4455], ["C", "4a", 0.258, 0.4163, 0.5844], ["C", "4a", 0.2961, 0.2801, 0.2425], ["C", "4a", 0.3312, 0.2829, 0.9364], ["C", "4a", 0.4004, 0.2442, 0.24], ["C", "4a", 0.4168, 0.245, 0.0869], ["H", "4a", 0.0035, 0.1285, 0.0196], ["H", "4a", 0.0145, 0.3271, 0.2457], ["H", "4a", 0.0174, 0.4605, 1.0015], ["H", "4a", 0.0208, 0.1154, 0.481], ["H", "4a", 0.092, 0.2035, 0.3233], ["H", "4a", 0.1299, 0.3466, 0.0927], ["H", "4a", 0.1625, 0.2051, 0.5555], ["H", "4a", 0.163, 0.3509, 0.8238], ["H", "4a", 0.2002, 0.1418, 0.9894], ["H", "4a", 0.2448, 0.4772, 0.2027], ["H", "4a", 0.3091, 0.0253, 0.9572], ["H", "4a", 0.3565, 0.4081, 0.6721], ["H", "4a", 0.3468, 0.284, 0.8188], ["H", "4a", 0.4063, 0.0572, 0.7733], ["H", "4a", 0.4143, 0.499, 0.0144], ["H", "4a", 0.4671, 0.2157, 0.3582], ["H", "4a", 0.4966, 0.216, 0.0841], ["P", "4a", 0.2833, 0.278, 0.4484], ["O", "4a", 0.3378, 0.1141, 0.4333], ["O", "4a", 0.4093, 0.2756, 0.6044]], "relaxed_in": "r²SCAN+rVV10", "starting_structure": "a measured one from the Crystallography Open Database"}, "values": {"band_gap_eV": 4.29, "gap_type": "direct", "valence_top_at": "zone-boundary point k = (0, 1, 0)", "conduction_bottom_at": "zone-boundary point k = (0, 1, 0)", "least_direct_gap_eV": 4.29, "band_gap_with_spin_orbit_eV": 4.29}, "ground_state": {"method": "r²SCAN+rVV10", "program": "dft", "energy_above_hull_meV_per_atom": 180, "band_gap_eV": 3.29, "magnetic_order": "none"}, "notes_on_the_results": {"notes": ["Spin–orbit coupling doesn't change the gap in r²SCAN on this structure, and so is taken not to change HSE06's.", "The remaining notes are on the crystal's structure and ground state.", "Its volume ends 6% smaller than in the measured structure from which it began. The calculation leaves out thermal and zero-point expansion."]}, "run_times": {"this_property": ["HSE06 single point with band energies (80 atoms, 12 k-points, bands at 4 k-points): 77 s on 32 vCPUs (Intel Xeon).", "r²SCAN single point, 2 runs (80 atoms): 8 s (18 k-points) and 28 s (60 k-points) on 16 vCPUs (AMD EPYC).", "r²SCAN single point with band energies, 2 runs (80 atoms, 18 k-points): 32 s (bands at 16 k-points) and 79 s (bands at 46 k-points) on 16 vCPUs (Intel Xeon).", "r²SCAN+SOC single point with band energies (80 atoms, 18 k-points, with a search for the band edges over many further k-points): 1.9 min on 16 vCPUs (AMD EPYC).", "Together these used 1.8 vCPU-hours.", "Of these, the runs added for a study of the band edges with spin–orbit coupling (methods run: r²SCAN, r²SCAN+SOC) used 70 vCPU-minutes.", "A calculation may also rest on runs that weren't added for it."]}}